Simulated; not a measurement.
{"material": "amorphous SiO₂/largely crystalline HfO₂ with an oxide layer of Ga, at 10.9×10¹⁴ cations/cm²", "family": "thinner and thicker dipole layers between amorphous silica and largely crystalline hafnia", "design": {"dopant": "Ga", "codopant": null, "share": 50, "cations": 12}, "added_cations_1e14_per_cm2": {"Ga": 10.88}, "method": "Learned potentials made this structure. NEP89 quenched the two films, and PET-MAD relaxed them, and then, with every mass set to 25 u, melted the middle of the stack at 5000 K, held it at 3200 K for 4.5 ps, cooled it to 1400 K in 9 ps and then to 100 K, and relaxed it. r²SCAN at 500 eV (PAW, Γ point, dipole correction) then relaxed it for up to 12 steps, towards 0.12 eV/Å. Atoms tagged 0 stayed where the potentials put them, and those tagged 2 moved as one body. The undoped stacks' and crystalline oxides' values were calculated beforehand in the DFT code, with the same PAW files. A threshold shift is the vacuum step of a blank, which is the same stack with a layer of HfO₂, less this stack's. The blank's layer has as many cations as this one. What HSE06 adds to the blank is taken from a blank with eight. No cell was tested for whether bonds still join the silica to the hafnia.", "check_against_measurements": "At this dose the method failed its check. With La, Al and Y, mean shifts from the blank were 0.37 V off, where predicting no shift gives 0.29, though the three came out in the measured order. From the stack with no layer, which wasn't the check's zero, they were 0.20 V off. The measured values were interpolated or scaled from other doses, and the other elements and quantities are unchecked at this one. No measured shift was compared for Ga.", "limits": "There is no silicon channel, gate metal or fixed charge, and the layer was put at the interface by hand. The potentials have no explicit long-range electrostatics. PET-MAD's energies favour large dipoles more than r²SCAN's do, so it probably exaggerates differences between layers. The slab's free faces can set its gap. The melt's height is fixed by an assumed volume for each oxide, which the added thickness mostly repeats.", "note": "This is one small glass. Its step scatters from glass to glass by 0.6 to 1.2 V, depending on the layer, so only the mean of many is a prediction. A state's shares are as the DFT code divides it among the atoms, and another division would give other shares.", "zero_of_the_shifts": "The blank only adds HfO₂ to HfO₂, which should shift nothing, yet its vacuum step lies 0.41 ± 0.05 V from that of the stack with no layer, for an unknown cause. So the zero of these shifts is unsure by about that much, and those from the blank were mostly more negative than the measured ones.", "threshold_shift_of_all_cells_V": {"mean": 0.132, "standard_error": 0.076, "cells": 128, "mean_from_the_stack_with_no_layer": 0.542}, "r2SCAN": {"vacuum_step_hafnia_less_silica_eV": -2.15, "slab_gap_eV": 3.903, "highest_filled_state_shares": {"O": 0.95, "Si": 0.02, "Hf": 0.0, "Ga": 0.04}, "lowest_empty_state_shares": {"O": 0.56, "Si": 0.04, "Hf": 0.13, "Ga": 0.27}, "threshold_shift_V": -0.641, "largest_force_left_eV_per_angstrom": 0.103, "dopants": {"Ga": {"effective_coordination_number": 4.0, "oxygen_bond_angstrom": 1.858, "share_of_its_oxygens_on_Si": 0.45, "share_of_its_oxygens_on_Hf": 0.55}}, "Si_O_Si_bridges": 40, "oxygens_on_one_Si": 16, "O_O_bonds": 0}, "structure_from_the_learned_potentials": {"cell_angstrom": [10.5, 10.5, 30.0], "elements": "O O O O O O Si O O O O Si O Si O O O O O O Si Si O O O Si O O Si Si O O Si O O O Si Si O O O Si O Si O Si O O O O O Si Si Si O O Si Si O Si O Si O Si O O O Si O O O Si O Hf Hf O O Hf O Hf Hf O O Hf O O Hf O O O O O Hf Hf Hf O O O O O O Hf O Hf O O O Hf O Hf O Hf Hf Hf O O Hf O O O O O O Hf O O O O O O O O Hf O O O Hf Hf O O Hf Hf O O O Ga Ga O O O O O O O Ga Ga O O O Ga Ga Ga O Ga Ga Ga O O Ga O Ga O O O", "tags": "011100101001001010101011100101000010110010110100011001110010010011011101122211221122222221111111222122221222111221111121211112221121122121222111111111111111111111111111111111", "positions_angstrom": [[5.513, 0.102, 5.8], [9.895, 8.859, 9.747], [7.575, 4.749, 11.502], [4.469, 7.757, 10.977], [1.048, 9.253, 6.563], [4.401, 6.578, 8.688], [4.34, 3.798, 9.948], [0.268, 1.223, 5.758], [7.134, 1.855, 12.489], [9.171, 1.807, 7.745], [7.974, 6.078, 5.63], [8.354, 2.085, 15.713], [6.774, 4.021, 6.609], [9.333, 6.546, 8.372], [8.534, 7.171, 12.186], [2.059, 8.61, 8.877], [8.431, 9.814, 12.264], [5.366, 3.629, 8.69], [9.235, 6.232, 9.952], [2.837, 3.448, 9.25], [5.349, 7.538, 9.604], [8.251, 4.642, 6.409], [4.421, 5.163, 10.909], [6.726, 6.898, 10.192], [6.927, 2.532, 16.266], [6.03, 10.327, 8.814], [4.247, 4.987, 6.646], [6.769, 10.46, 10.229], [10.263, 1.562, 8.897], [0.966, 8.682, 10.178], [8.074, 7.434, 7.817], [4.642, 2.486, 6.391], [9.298, 1.867, 6.124], [9.106, 3.44, 5.687], [8.66, 8.333, 16.91], [2.879, 0.58, 6.299], [0.592, 10.171, 14.083], [1.328, 6.014, 12.046], [4.71, 0.629, 8.273], [7.489, 8.835, 5.704], [8.219, 0.549, 15.046], [4.408, 0.924, 6.683], [1.042, 7.376, 11.168], [1.359, 0.729, 12.032], [7.22, 0.104, 7.76], [5.608, 6.498, 14.792], [5.75, 8.758, 8.576], [9.016, 5.047, 7.798], [2.831, 7.26, 6.742], [1.76, 2.158, 11.441], [1.41, 10.042, 10.97], [1.318, 0.357, 6.679], [1.547, 7.996, 7.469], [1.565, 3.354, 10.284], [6.31, 7.474, 15.963], [1.423, 4.759, 11.022], [7.268, 7.373, 6.384], [4.265, 6.544, 7.066], [4.162, 6.212, 15.398], [5.257, 3.793, 7.078], [1.049, 0.831, 8.216], [4.276, 6.441, 11.941], [5.643, 7.14, 6.424], [7.098, 10.354, 6.148], [4.979, 2.754, 11.005], [2.044, 0.053, 13.407], [0.276, 7.023, 7.752], [8.836, 8.457, 13.096], [5.392, 6.6, 13.167], [0.296, 3.022, 9.389], [8.124, 0.929, 5.486], [7.978, 6.22, 10.974], [7.99, 5.518, 18.332], [0.493, 1.851, 24.083], [0.494, 7.106, 24.081], [5.746, 3.004, 24.504], [0.907, 7.329, 16.406], [3.864, 5.772, 20.377], [9.247, 8.255, 24.506], [9.244, 9.691, 22.977], [0.466, 0.526, 20.307], [9.26, 10.122, 20.883], [2.238, 8.253, 24.507], [7.493, 7.107, 24.086], [7.493, 0.602, 22.496], [3.993, 0.601, 22.494], [2.244, 4.44, 22.984], [5.744, 8.255, 24.514], [9.244, 5.813, 24.455], [0.223, 5.403, 18.678], [5.786, 4.782, 20.653], [0.404, 10.417, 15.657], [2.649, 8.477, 19.153], [0.184, 8.922, 17.19], [7.714, 1.045, 20.385], [9.618, 2.047, 20.222], [7.497, 3.328, 22.69], [3.993, 5.853, 22.499], [0.496, 5.844, 22.502], [2.298, 1.759, 20.376], [0.495, 3.318, 22.692], [3.993, 7.104, 24.086], [5.74, 0.564, 24.451], [2.242, 9.688, 22.976], [5.723, 1.981, 20.67], [0.493, 8.568, 22.683], [2.246, 5.811, 24.456], [5.745, 4.444, 22.98], [3.674, 6.766, 18.547], [4.143, 0.733, 20.392], [3.732, 4.13, 19.205], [5.743, 9.692, 22.982], [9.247, 4.442, 22.983], [5.618, 3.268, 19.035], [7.318, 10.33, 18.892], [9.655, 5.257, 15.934], [3.994, 0.196, 17.084], [5.717, 9.945, 20.982], [2.241, 3.0, 24.512], [0.654, 8.133, 19.038], [3.994, 3.326, 22.695], [9.408, 2.234, 16.948], [2.362, 7.15, 20.698], [0.381, 6.445, 20.415], [4.394, 9.654, 18.908], [9.242, 0.561, 24.45], [3.994, 8.575, 22.697], [0.493, 0.594, 22.498], [2.038, 4.7, 20.852], [5.377, 4.509, 17.346], [7.492, 5.854, 22.502], [6.078, 7.315, 19.854], [8.03, 6.399, 16.538], [9.244, 3.003, 24.509], [5.742, 5.813, 24.454], [2.56, 1.579, 16.517], [7.494, 1.858, 24.079], [7.607, 6.105, 20.345], [7.493, 8.575, 22.695], [2.242, 0.559, 24.448], [3.992, 1.854, 24.08], [9.424, 3.636, 18.926], [9.107, 7.297, 20.59], [2.324, 9.84, 20.704], [0.382, 0.242, 18.305], [0.71, 1.592, 16.943], [6.176, 9.051, 19.436], [5.622, 10.117, 16.195], [0.81, 2.972, 18.347], [0.975, 3.064, 15.056], [10.421, 0.856, 13.021], [7.917, 8.321, 14.385], [7.565, 2.809, 19.09], [9.581, 0.996, 10.227], [2.112, 3.355, 19.549], [0.778, 5.623, 16.911], [4.508, 1.641, 18.453], [2.453, 9.374, 17.315], [10.391, 8.778, 13.612], [10.232, 4.232, 14.389], [8.518, 1.057, 13.168], [8.55, 10.009, 10.367], [6.749, 5.283, 15.067], [6.6, 3.245, 11.597], [7.224, 9.345, 15.757], [3.92, 5.662, 17.097], [2.826, 6.309, 12.641], [9.256, 4.686, 20.716], [2.7, 3.228, 15.56], [8.877, 2.913, 14.378], [5.776, 3.757, 15.661], [4.314, 3.225, 14.81], [2.367, 4.696, 16.766], [0.312, 5.534, 13.226]]}, "structure_after_r2SCAN": {"cell_angstrom": [10.5, 10.5, 30.0], "elements": "O O O O O O Si O O O O Si O Si O O O O O O Si Si O O O Si O O Si Si O O Si O O O Si Si O O O Si O Si O Si O O O O O Si Si Si O O Si Si O Si O Si O Si O O O Si O O O Si O Hf Hf O O Hf O Hf Hf O O Hf O O Hf O O O O O Hf Hf Hf O O O O O O Hf O Hf O O O Hf O Hf O Hf Hf Hf O O Hf O O O O O O Hf O O O O O O O O Hf O O O Hf Hf O O Hf Hf O O O Ga Ga O O O O O O O Ga Ga O O O Ga Ga Ga O Ga Ga Ga O O Ga O Ga O O O", "tags": "011100101001001010101011100101000010110010110100011001110010010011011101122211221122222221111111222122221222111221111121211112221121122121222111111111111111111111111111111111", "positions_angstrom": [[5.513, 0.102, 5.8], [9.894, 8.876, 9.705], [7.566, 4.703, 11.433], [4.433, 7.787, 10.922], [1.048, 9.253, 6.563], [4.401, 6.578, 8.688], [4.333, 3.788, 9.939], [0.268, 1.223, 5.758], [7.098, 1.841, 12.487], [9.171, 1.807, 7.745], [7.974, 6.078, 5.63], [8.374, 2.118, 15.553], [6.774, 4.021, 6.609], [9.333, 6.546, 8.372], [8.538, 7.12, 12.162], [2.059, 8.61, 8.877], [8.44, 9.777, 12.208], [5.366, 3.629, 8.69], [9.24, 6.23, 9.946], [2.837, 3.448, 9.25], [5.349, 7.542, 9.59], [8.251, 4.642, 6.409], [4.434, 5.159, 10.888], [6.716, 6.895, 10.191], [6.946, 2.603, 16.081], [6.03, 10.327, 8.814], [4.247, 4.987, 6.646], [6.77, 10.474, 10.225], [10.263, 1.562, 8.897], [0.963, 8.72, 10.14], [8.074, 7.434, 7.817], [4.642, 2.486, 6.391], [9.298, 1.867, 6.124], [9.106, 3.44, 5.687], [8.701, 8.417, 16.822], [2.879, 0.58, 6.299], [0.639, 10.172, 13.938], [1.339, 6.057, 11.972], [4.71, 0.629, 8.273], [7.489, 8.835, 5.704], [8.254, 0.566, 14.932], [4.408, 0.924, 6.683], [1.043, 7.437, 11.146], [1.386, 0.776, 11.942], [7.22, 0.104, 7.76], [5.653, 6.605, 14.649], [5.75, 8.758, 8.576], [9.016, 5.047, 7.798], [2.831, 7.26, 6.742], [1.761, 2.231, 11.418], [1.421, 10.105, 10.873], [1.318, 0.357, 6.679], [1.547, 7.996, 7.469], [1.548, 3.399, 10.242], [6.344, 7.555, 15.846], [1.412, 4.832, 10.917], [7.268, 7.373, 6.384], [4.265, 6.544, 7.066], [4.187, 6.366, 15.21], [5.257, 3.793, 7.078], [1.049, 0.831, 8.216], [4.274, 6.465, 11.878], [5.643, 7.14, 6.424], [7.098, 10.354, 6.148], [4.948, 2.727, 10.992], [2.089, 0.08, 13.291], [0.276, 7.023, 7.752], [8.899, 8.424, 13.012], [5.443, 6.69, 13.032], [0.278, 3.035, 9.368], [8.124, 0.929, 5.486], [7.967, 6.188, 10.944], [8.069, 5.578, 18.081], [0.603, 1.956, 23.8], [0.604, 7.211, 23.798], [5.856, 3.109, 24.221], [0.89, 7.43, 16.165], [3.977, 5.859, 20.1], [9.358, 8.361, 24.222], [9.355, 9.796, 22.694], [0.568, 0.651, 20.046], [9.357, 10.227, 20.599], [2.349, 8.359, 24.224], [7.603, 7.212, 23.803], [7.603, 0.707, 22.213], [4.103, 0.707, 22.211], [2.354, 4.545, 22.701], [5.854, 8.36, 24.23], [9.354, 5.918, 24.171], [0.318, 5.508, 18.425], [5.894, 4.88, 20.376], [0.432, 10.481, 15.491], [2.744, 8.565, 18.916], [0.218, 9.007, 17.022], [7.802, 1.128, 20.1], [9.718, 2.151, 19.966], [7.607, 3.433, 22.406], [4.104, 5.958, 22.216], [0.607, 5.95, 22.218], [2.405, 1.872, 20.097], [0.605, 3.424, 22.409], [4.103, 7.209, 23.802], [5.851, 0.669, 24.168], [2.353, 9.794, 22.693], [5.8, 2.094, 20.396], [0.604, 8.674, 22.4], [2.357, 5.916, 24.172], [5.855, 4.549, 22.697], [3.746, 6.85, 18.293], [4.239, 0.841, 20.111], [3.842, 4.209, 18.947], [5.853, 9.797, 22.698], [9.358, 4.547, 22.7], [5.729, 3.338, 18.734], [7.398, 10.449, 18.572], [9.697, 5.281, 15.744], [4.055, 0.251, 16.826], [5.868, 10.065, 20.69], [2.352, 3.106, 24.229], [0.746, 8.238, 18.838], [4.104, 3.432, 22.412], [9.449, 2.296, 16.76], [2.483, 7.241, 20.456], [0.479, 6.544, 20.159], [4.481, 9.736, 18.656], [9.353, 0.666, 24.166], [4.105, 8.68, 22.413], [0.603, 0.7, 22.214], [2.138, 4.794, 20.573], [5.427, 4.586, 17.075], [7.603, 5.959, 22.218], [6.183, 7.417, 19.56], [8.113, 6.498, 16.307], [9.354, 3.108, 24.226], [5.852, 5.918, 24.171], [2.652, 1.65, 16.262], [7.604, 1.963, 23.796], [7.702, 6.2, 20.073], [7.603, 8.681, 22.412], [2.352, 0.664, 24.165], [4.103, 1.959, 23.797], [9.512, 3.724, 18.658], [9.2, 7.388, 20.333], [2.429, 9.947, 20.45], [0.49, 0.353, 18.063], [0.781, 1.693, 16.666], [6.275, 9.152, 19.135], [5.671, 10.186, 15.929], [0.895, 3.064, 18.074], [1.015, 3.067, 14.88], [10.439, 0.849, 12.907], [8.054, 8.282, 14.354], [7.666, 2.884, 18.839], [9.564, 1.009, 10.226], [2.207, 3.462, 19.255], [0.837, 5.714, 16.647], [4.601, 1.717, 18.175], [2.521, 9.434, 17.078], [10.459, 8.77, 13.484], [10.245, 4.224, 14.232], [8.536, 1.039, 13.041], [8.545, 10.008, 10.304], [6.808, 5.39, 14.871], [6.58, 3.208, 11.552], [7.293, 9.412, 15.627], [3.965, 5.722, 16.867], [2.832, 6.319, 12.587], [9.357, 4.786, 20.456], [2.764, 3.293, 15.309], [8.904, 2.915, 14.208], [5.843, 3.839, 15.396], [4.362, 3.381, 14.524], [2.416, 4.775, 16.494], [0.317, 5.56, 13.129]]}, "run_times": ["melt and quench of 2 cells with the learned potential PET-MAD, 64 runs (174 atoms): 2,351 to 6,699 s each on 4 vCPUs (AMD EPYC, Intel Xeon).", "r²SCAN relaxation, 128 runs (174 atoms): 99 to 1,350 s each on 16 vCPUs (AMD EPYC, Intel Xeon).", "HSE06 single point, 4 runs (174 atoms): 418 to 975 s each on 16 vCPUs (AMD EPYC, Intel Xeon)."]}